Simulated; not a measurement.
{"formula": "V2CoRh5", "space_group": "Pbam", "property": "magnetic ground state among collinear orders", "method": {"name": "r²SCAN", "program": "dft", "known_error": "On metals of V to Ni other than oxides and halides in our tests, it told rightly whether a magnet has a net moment or is an antiferromagnet in 82 of 96, made strong magnets' net moments 14% too large on average, and gave moments to 13 of 22 that have no magnetic order. Its competing phases and elements may have used any of our builds. Put on one zero, their energies agreed within 0.13 meV per atom in nine of ten, but about one magnetic run in fifty ended in another state."}, "notes": ["The moments are spins alone, and a site's is that within a sphere whose radius is about 0.4 of its atom's shortest bond.", "A label such as Rh2 counts that element's sites, in the structure's order.", "r²SCAN puts the magnetic metals Cr, Fe and Co too low in energy beside many of their compounds, so one that has been made can seem unstable, most of all where that element is among its competing phases.", "Plain r²SCAN's moments in the antiferromagnetic metals that we tested were about right where the measured ones are large, but 1 to 2 μB too high where those are about 2 μB or less. Plain r²SCAN also gives moments, small or large, to many metals that have no magnetic order."], "caution": "Some of these results are doubtful; see the notes after them.", "structure": {"cell": {"a": 5.291, "b": 10.557, "c": 3.753}, "sites": [["V", "4g", 0.2515, 0.123, 0], ["Co", "2b", 0, 0, 0.5], ["Rh", "2d", 0, 0.5, 0.5], ["Rh", "4g", 0.2332, 0.8804, 0], ["Rh", "4h", 0.0167, 0.2474, 0.5]], "relaxed_in": "r²SCAN", "starting_structure": "a calculated one from the Alexandria database"}, "values": {"magnetic_order": "antiferromagnetic", "kind_of_order_is_decided_in_this_method": true, "net_moment_μB_per_formula_unit": 0.0, "site_moments_μB": {"V": [0.18, -0.18, 0.1, -0.1], "Co": [1.63, -1.63], "Rh2": [0.08, -0.08], "Rh3": [0.04, -0.04]}, "list_of_orders": [{"order": "the ground state's order (spins opposed in none of the Co–Co pairs at 3.75 Å, all at 5.29 Å and half at 5.90 Å)", "energy_meV_per_magnetic_atom": -42}, {"order": "spins opposed in all of the Co–Co pairs at 3.75 Å, all at 5.29 Å and half at 5.90 Å", "energy_meV_per_magnetic_atom": -28}, {"order": "spins opposed in none of the Co–Co pairs at 3.75 Å, none at 5.29 Å and all at 5.90 Å", "energy_meV_per_magnetic_atom": -15.5}, {"order": "spins opposed in none of the Co–Co pairs at 3.75 Å, none at 5.29 Å and half at 5.90 Å", "energy_meV_per_magnetic_atom": -7.0}, {"order": "parallel spins on Co with V opposed", "energy_meV_per_magnetic_atom": 0}]}, "ground_state": {"method": "r²SCAN", "program": "dft", "energy_above_hull_meV_per_atom": 23}, "notes_on_the_results": {"notes": ["By their coarse meshes of k-points, the list's energies can be several meV off.", "Spins are parallel out to 3.75 Å, and opposed in all of the Co–Co pairs at 5.29 Å and in half at 5.90 Å. The spins form (100) layers 2.6 Å apart, two up and two down.", "This is the lowest state found from ten collinear starts. The list's distances and energies, per Co, are from rougher runs with fewer k-points, on the structure relaxed from parallel spins. With the two compared states relaxed and with the full k-points, this state lies 40 meV per Co below the state whose large Co spins are parallel. The list leaves out further states, from +14.8 up."]}}